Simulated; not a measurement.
{"formula": "Zr2CS", "space_group": "P6_3/mmc", "property": "phonon spectrum", "method": {"name": "harmonic phonons by finite displacements in r²SCAN", "program": "The DFT code for the forces and phonopy 4.13 for the interpolation, with our own scripts for the force constants and sums", "known_error": "In our tests on crystals that r²SCAN makes metals without moments, the entropy at 298 K was typically 2% from the measured one and at worst 13% too low (13 crystals), the highest optical frequency at Γ, without any longitudinal shift, typically 4% and at worst 14% (14), and the zone's boundary wasn't tested."}, "notes": ["The force constants are from frozen waves at 8 distinct wavevectors, on a superlattice that is at least 13 Å across.", "The electrons are smeared by 0.15 eV, which weakens any anomaly that comes from the Fermi surface.", "The sums over the modes are given whether or not the crystal survives to each temperature, and leave out anharmonicity, thermal expansion and the electrons' part.", "The k-points can move a metal's low modes far: in our tests a denser mesh raised one by half in one metal, and made a large imaginary one real in another.", "An instability that the Fermi surface causes between the calculated wavevectors could be missed, as could a weak one to a uniform strain.", "The Debye temperature is that of a Debye spectrum with the same mean frequency, and can lie far from the usual one, which rests on the sound waves.", "The dispersion's lines are in the reciprocal axes of the conventional cell, and run from Γ up to the wave that doubles the primitive cell. A point with * is interpolated, which is least sure for the lowest branches, and can make a real mode imaginary."], "structure": {"cell": {"a": 3.427, "c": 12.2}, "sites": [["Zr", "4f", "1/3", "2/3", 0.6003], ["C", "2a", 0, 0, 0], ["S", "2c", "1/3", "2/3", 0.25]], "relaxed_in": "r²SCAN", "starting_structure": "a measured one from the Crystallography Open Database"}, "values": {"has_imaginary_modes": false, "highest_frequency_cm-1": 571, "optical_frequencies_at_gamma_cm-1": [103, 103, 150, 150, 158, 186, 186, 222, 256, 256, 257, 257, 277, 312, 325, 498, 508, 561, 561, 567, 567], "frequencies_at_zone_boundary_cm-1": {"A": [63, 63, 63, 63, 97, 97, 173, 173, 173, 173, 252, 252, 257, 257, 257, 257, 322, 322, 504, 504, 564, 564, 564, 564], "M": [163, 178, 178, 181, 182, 188, 198, 202, 221, 226, 233, 240, 268, 276, 298, 306, 328, 334, 499, 504, 544, 547, 566, 566], "L": [167, 167, 184, 184, 188, 188, 194, 194, 225, 225, 236, 236, 273, 273, 301, 301, 331, 331, 502, 502, 546, 546, 566, 566]}, "dispersion_cm-1": {"(ζ, 0, 0)": {"ζ = 0": [0, 0, 0, 103, 103, 150, 150, 158, 186, 186, 222, 256, 256, 257, 257, 277, 312, 325, 498, 508, 561, 561, 567, 567], "ζ = 1/8*": [54, 65, 97, 111, 116, 130, 156, 188, 188, 190, 231, 258, 259, 264, 271, 282, 312, 320, 500, 507, 564, 564, 566, 568], "ζ = 1/4": [110, 122, 138, 139, 149, 168, 169, 193, 194, 220, 244, 248, 264, 273, 300, 306, 309, 310, 503, 503, 561, 563, 568, 570], "ζ = 3/8*": [150, 166, 167, 168, 174, 177, 199, 199, 207, 229, 240, 243, 268, 276, 301, 306, 321, 326, 500, 504, 550, 553, 567, 567], "ζ = 1/2": [163, 178, 178, 181, 182, 188, 198, 202, 221, 226, 233, 240, 268, 276, 298, 306, 328, 334, 499, 504, 544, 547, 566, 566]}, "(ζ, ζ, 0)": {"ζ = 0": [0, 0, 0, 103, 103, 150, 150, 158, 186, 186, 222, 256, 256, 257, 257, 277, 312, 325, 498, 508, 561, 561, 567, 567], "ζ = 1/6*": [123, 138, 143, 144, 162, 171, 191, 193, 199, 224, 240, 247, 274, 278, 305, 307, 308, 309, 501, 503, 557, 563, 567, 570], "ζ = 1/4": [165, 172, 173, 173, 181, 184, 208, 214, 215, 226, 229, 242, 289, 292, 300, 302, 317, 320, 496, 505, 547, 556, 560, 562], "ζ = 1/3*": [178, 178, 184, 186, 186, 188, 216, 216, 224, 224, 225, 230, 298, 298, 304, 308, 312, 312, 495, 506, 550, 550, 555, 555], "ζ = 1/2": [163, 178, 178, 181, 182, 188, 198, 202, 221, 226, 233, 240, 268, 276, 298, 306, 328, 334, 499, 504, 544, 547, 566, 566]}, "(0, 0, ζ)": {"ζ = 0": [0, 0, 0, 103, 103, 150, 150, 158, 186, 186, 222, 256, 256, 257, 257, 277, 312, 325, 498, 508, 561, 561, 567, 567], "ζ = 1/8*": [16, 16, 25, 99, 99, 153, 153, 153, 185, 185, 226, 256, 256, 257, 257, 275, 313, 325, 499, 508, 561, 561, 567, 567], "ζ = 1/4*": [33, 33, 50, 90, 90, 139, 159, 159, 182, 182, 233, 257, 257, 257, 257, 269, 316, 325, 500, 507, 562, 562, 566, 566], "ζ = 3/8*": [48, 48, 74, 77, 77, 119, 166, 166, 178, 178, 242, 257, 257, 257, 257, 261, 319, 324, 502, 506, 563, 563, 565, 565], "ζ = 1/2": [63, 63, 63, 63, 97, 97, 173, 173, 173, 173, 252, 252, 257, 257, 257, 257, 322, 322, 504, 504, 564, 564, 564, 564]}}, "density_of_states": {"bin_width_cm-1": 40, "percent_of_modes": [0, 1, 3, 7, 21, 14, 10, 16, 3, 0, 0, 0, 8, 7, 10]}, "mean_frequency_cm-1": 303, "mean_frequency_by_element_cm-1": {"Zr": 198, "C": 529, "S": 286}, "debye_temperature_of_the_mean_frequency_K": 580, "widest_gap_cm-1": 161, "branch_groups": [{"branches": 18, "range_cm-1": [0, 334], "kinetic_energy_percent": {"Zr": 66, "S": 33}}, {"branches": 2, "range_cm-1": [495, 508], "kinetic_energy_percent": {"C": 96}}, {"branches": 4, "range_cm-1": [544, 571], "kinetic_energy_percent": {"C": 97}}], "zero_point_energy_meV_per_atom": 56.3, "vibrational_free_energy_meV_per_atom": {"50 K": 56, "100 K": 55, "200 K": 46, "298 K": 28, "600 K": -64, "1000 K": -243}, "vibrational_entropy_J_per_K_mol_atoms": {"50 K": 0.7, "100 K": 4.3, "200 K": 13.4, "298 K": 20.9, "600 K": 36.6, "1000 K": 48.9}, "isochoric_heat_capacity_J_per_K_mol_atoms": {"50 K": 2.2, "100 K": 8.9, "200 K": 17.0, "298 K": 20.5, "600 K": 23.7, "1000 K": 24.5}, "isochoric_specific_heat_at_298_K_J_per_g_K": 0.363, "mean_on_site_force_constant_N_per_m": {"Zr": 231, "C": 201, "S": 159}, "rms_displacement_along_one_axis_at_298_K_Å": {"Zr": 0.055, "C": 0.065, "S": 0.062}, "rms_displacement_along_one_axis_at_0_K_Å": {"Zr": 0.032, "C": 0.053, "S": 0.044}, "rms_displacement_by_axis_at_298_K_Å": {"Zr": {"c": 0.051, "perpendicular to c": 0.056}, "C": {"c": 0.068, "perpendicular to c": 0.063}, "S": {"c": 0.06, "perpendicular to c": 0.064}}}, "ground_state": {"method": "r²SCAN", "program": "dft", "energy_above_hull_meV_per_atom": 0, "magnetic_order": "none"}, "notes_on_the_results": {"notes": ["The zone's boundary is listed only where a wave doubles the cell. The softest mode there has 84% of its kinetic energy on Zr and 11% on S, and moves the atoms mostly perpendicular to c."]}, "run_times": {"this_property": ["r²SCAN single point (8 atoms, 1,024 k-points): 11 s on 4 vCPUs (AMD EPYC).", "r²SCAN single point, 32 runs: from 18 s (8 atoms, 1,024 k-points) to 2.4 min (32 atoms, 256 k-points) on 16 vCPUs (AMD EPYC), summing to 44 min.", "phonopy, phonon spectrum and thermal properties from given force constants (8 atoms): 1 s on 4 vCPUs (AMD EPYC).", "phonopy, phonon density of states from given force constants (8 atoms): 1 s on 4 vCPUs (AMD EPYC).", "phonopy, phonon dispersion from given force constants (8 atoms): 1 s on 4 vCPUs (AMD EPYC).", "Together these used 12 vCPU-hours."]}}